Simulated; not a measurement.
{"formula": "SrAlON", "space_group": "Pca2_1", "property": "large polarons", "method": {"name": "r²SCAN, by Fröhlich's model and Feynman's solution of it, from the band masses, the Born charges and the vibrations at Γ", "program": "dft", "known_error": "In our tests on six simple semiconductors and halides, the electrons' coupling lay within 20% of the value that follows from measurements in five (listed by Devreese, arXiv:cond-mat/0004497) and was half of it in CuCl (whose measured phonon we took from memory), and holes, edges of d or f bands and compounds of Pb, Bi or Po weren't tested."}, "notes": ["Masses are in electron masses, at the polar phonons' energy from each band edge, and α is the Fröhlich coupling. The model leaves out short-range forces, which can trap a carrier whatever its α.", "Here k is in the reciprocal vectors of the cell that is given.", "The remaining notes are on the crystal's structure and ground state.", "The gap in r²SCAN is typically 20 to 30% too narrow, by our tests."], "structure": {"cell": {"a": 5.831, "b": 7.338, "c": 5.32}, "sites": [["Sr", "4a", 0.0543, 0.1718, 0], ["Al", "4a", 0.086, 0.593, 0.0047], ["O", "4a", 0.0012, 0.1638, 0.4882], ["N", "4a", 0.1367, 0.5443, 0.3428]], "relaxed_in": "r²SCAN", "starting_structure": "a calculated one from the Open Quantum Materials Database"}, "values": {"electron_frohlich_coupling": 1.81, "electron_polaron_binding_meV": 103, "electron_polaron_mass_m_e": 0.54, "hole_frohlich_coupling": 4.52, "hole_polaron_binding_meV": 269, "hole_polaron_mass_m_e": 7.9, "mean_longitudinal_polar_phonon_meV": 56}, "ground_state": {"method": "r²SCAN", "program": "dft", "energy_above_hull_meV_per_atom": 89, "magnetic_order": "none"}, "notes_on_the_results": {"notes": ["ε∞ is 3.86 and ε₀ is 12.8, and 1/ε∞ − 1/ε₀, as a mean over directions, is 0.181. The longitudinal polar modes that screen most lie between 23 and 104 meV. One mean stands for them only roughly.", "Electrons, at Γ: the conductivity mass is 0.38, and α uses ⟨√m⟩² = 0.37. Summed over the polar modes, α is 1.81, and with a mean phonon of 56 meV the length √(ħ/2mω) is 13.5 Å. The polaron is bound by 103 meV, and its mass is 0.54.", "Holes, at a point near k = (0.07, 0, 0): the conductivity mass is 2.2, and α uses ⟨√m⟩² = 2.3. Summed over the polar modes, α is 4.52, and with a mean phonon of 56 meV the length √(ħ/2mω) is 5.5 Å. The polaron is bound by 269 meV, and its mass is 7.9. With the band's anisotropy, the coupling adds to the polaron's mass, to first order, as α = 5.05 would in a round band. By direction and band, the masses run from about 1.5 to 8.6 or more, so one mass stands for them only roughly. So heavy a carrier, with so short a length, may really be a small polaron, which this model doesn't describe. The band is no ellipsoid, and by a rough estimate its warping could change the polaron's mass by a tenth to a fifth.", "Each band within 0.12 eV of an edge is calculated out to 0.4 Å⁻¹ from it, and interpolated smoothly between the calculated directions. The conductivity mass is from the carriers' mean squared speed in those bands, by Boltzmann's weights. Their kT is set to two fifths of the phonons' energy, so that a parabolic band's current would be carried at that energy.", "For the coupling and the range of masses, a band is taken as a parabola in each direction, which understates α and the polaron's mass where it flattens further out. Where it doesn't reach the phonons' energy, the parabola is fitted where it comes nearest to that, and is rough. In the coupling, a split-off band counts by its Boltzmann factor at 300 K, or is left out if it's over 0.04 eV away and flat in some direction. A polaron's mass is the conductivity mass times the factor that Feynman's whole solution gives for the ellipsoid that best fits its band."]}, "run_times": {"this_property": ["r²SCAN DFPT Γ-point phonons, permittivity and Born charges with their ground state (16 atoms, 72 k-points, further k-points of its own for the field's response): 52 s on 16 vCPUs (Intel Xeon).", "r²SCAN single point with band energies, 2 runs (16 atoms, 54 k-points): 9 s (bands at 56 k-points) and 10 s (bands at 98 k-points) on 16 vCPUs (Intel Xeon).", "r²SCAN single point with band energies (16 atoms, 54 k-points, bands at 169 k-points): 61 s on 4 vCPUs (Intel Xeon).", "Together these used 23 vCPU-minutes."]}}